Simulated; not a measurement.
{"formula": "Y2Au3Ga2", "space_group": "C2/m", "property": "orbital make-up of the electronic states", "method": {"name": "r²SCAN, with Löwdin's projections of the states", "program": "our DFT code", "known_error": "In our tests on 61 crystals, our DFT code and VASP agreed within 0.05 eV on a centre and 1 point on a share nine times in ten, but another choice of orbitals often changes a share by 10 to 60% of itself, and typically moves a centre by 0.1 eV, or by 0.3 for an early metal's d and 0.7 for a metal's p."}, "notes": ["Our DFT code projects the states on free atoms' orbitals, made orthogonal by Löwdin's method, and our own script averages over energy, so counts and shares are approximate.", "A shell's centre is the mean energy of the middle 80% of its filled states, over all its element's atoms, and its marks are the means around their 10% and 90% points. Its count includes its share of the bonds, so a formally empty shell has one too.", "Energies are from the Fermi level, and states are counted down to −12 eV, or −17 for Y 4d, Ga 4s and Ga 4p. A shell may have gaps between its marks, so its centre is a mean and needn't be a level. Weight in a distant band can pull a mark far out, and the centre too.", "Densities of states are of both spins, and are converged to about 5%, except beside narrow peaks and in dips. Those at the Fermi level are averaged over about 0.1 eV, so beside a steep edge they take in its tail.", "The rest of the states lies in shells that aren't named, such as most elements' outer s, or in no orbital, as between the atoms. Most metals' empty p shells aren't projected on, so their neighbours' counts and shares take in part of that weight.", "The d shell of Y is wide enough to take in part of the neighbours' states, so its weight in the filled states and at the Fermi level can be too high.", "These states are calculated without spin–orbit coupling, which would split Au 5d."], "structure": {"cell": {"a": 10.531, "b": 4.08, "c": 7.175, "beta": 114.74}, "sites": [["Y", "4i", 0.3653, 0, 0.2321], ["Au", "2a", 0, 0, 0], ["Au", "4i", 0.1157, 0, 0.437], ["Ga", "4i", 0.3465, 0, 0.7922]], "relaxed_in": "r²SCAN", "starting_structure": "a calculated one from the Alexandria database"}, "values": {"filled_shells": {"Y 4d": {"electrons_per_atom": 2.1, "centre_eV": -2.45, "lower_mark_eV": -6.6, "upper_mark_eV": -0.3}, "Au 5d": {"electrons_per_atom": 9.6, "centre_eV": -5.08, "lower_mark_eV": -6.3, "upper_mark_eV": -3.6}, "Ga 4s": {"electrons_per_atom": 1.3, "centre_eV": -6.73, "lower_mark_eV": -9.2, "upper_mark_eV": -2.2}, "Ga 4p": {"electrons_per_atom": 2.5, "centre_eV": -2.99, "lower_mark_eV": -6.7, "upper_mark_eV": -0.5}}, "states_at_the_fermi_level_per_eV_per_atom": 0.45, "mean_states_per_eV_per_atom_in_ranges_from_the_fermi_level": {"−1.5 to 0 eV": 0.49, "−0.3 to 0 eV": 0.47, "0 to 0.3 eV": 0.41, "0 to 1.5 eV": 0.42}, "shares_at_the_fermi_level_percent": {"Y 4d": 47, "Ga 4p": 29, "Au 5d": 8, "Ga 4s": 2, "the rest": 14}, "states_at_the_fermi_level_per_eV_per_atom_of_its_element": {"Y 4d": 0.74, "Au 5d": 0.088, "Ga 4s": 0.026, "Ga 4p": 0.45}}, "ground_state": {"method": "r²SCAN", "program": "our DFT code", "energy_above_hull_meV_per_atom": 70, "magnetic_order": "none"}, "notes_on_the_results": {"notes": ["Within 1.5 eV of the Fermi level the density of states, per eV and atom and averaged over about 0.1 eV, is highest (0.61) at +1.40 eV. Within 1.5 eV of the Fermi level it is lowest (0.26) at +0.65 eV."]}, "run_times": {"this_property": ["Our DFT code, r²SCAN single point with density of states (7 atoms, 600 k-points, 3,240-point k-mesh for the density of states): 38 s on 16 vCPUs (AMD EPYC)."]}}